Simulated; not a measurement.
{"series": "Capture at the levels of Bi_Si–N_i in silicon", "what_changes": "the charge", "about": "These values are gathered from the members' own records, and the series may have further members that aren't given here. A pair of members is compared in the methods that have both. The methods disagree on it if two put it in opposite orders, each by more than any stated margin, and it's otherwise too close to tell if one is within that margin. Signs are counted likewise. A percentage is null where the mean size is within the margin. Agreement between methods doesn't show that they're right.", "quantities": [{"quantity": "the level above the valence band, in eV", "methods_and_checks": ["DFT, in supercells of 120 to 224 sites, with the screened hybrid HSE06, r²SCAN with 1/ε∞ of exact exchange (DD-r²SCAN), the middle-range hybrid HISS and plain r²SCAN. Each has its own band edges and its own curves, along the line between the two charges' minima. A small v is a vacancy. HSE06's levels passed their lab check, missing 55 measured ones, mostly in Si, Ge and GaN, by 0.13 eV on average (10% of the gap), while HISS's and r²SCAN's failed it. HSE06's differences within a host missed by 0.14 eV, nearly their own mean size, its only three in oxides were about 0.4 eV too shallow, and no gate oxide or silicon nitride was checked."], "members": [{"member": "(+2/+1)", "note": "Its own record has further notes. It's outside the gap in r²SCAN.", "HSE06": 0.16, "DD-r²SCAN": 0.08, "HISS": 0.31, "r²SCAN": -0.09}, {"member": "(+1/0)", "note": "Its own record has further notes.", "HSE06": 0.34, "DD-r²SCAN": 0.34, "HISS": 0.54, "r²SCAN": 0.14}], "agreement": {"margin": 0.03, "all methods": {"on_each_member's_sign": {"agree": 1, "disagree": 1}, "on_each_pair's_order": {"agree": 1, "disagree": 0}}, "DD-r²SCAN against HSE06": {"on_each_member's_sign": {"agree": 2, "disagree": 0}, "on_each_pair's_order": {"agree": 1, "disagree": 0}, "mean_difference": -0.04, "mean_absolute_difference_as_percent_of_the_mean_size": 16.0, "mean_absolute_difference_in_changes_between_members_as_percent_of_their_mean_size": 44.4}, "HISS against HSE06": {"on_each_member's_sign": {"agree": 2, "disagree": 0}, "on_each_pair's_order": {"agree": 1, "disagree": 0}, "mean_difference": 0.175, "mean_absolute_difference_as_percent_of_the_mean_size": 70.0, "mean_absolute_difference_in_changes_between_members_as_percent_of_their_mean_size": 27.8}, "r²SCAN against HSE06": {"on_each_member's_sign": {"agree": 1, "disagree": 1}, "on_each_pair's_order": {"agree": 1, "disagree": 0}, "mean_difference": -0.225, "mean_absolute_difference_as_percent_of_the_mean_size": 90.0, "mean_absolute_difference_in_changes_between_members_as_percent_of_their_mean_size": 27.8}}}, {"quantity": "the mean of the two charges' relaxation energies, in eV", "methods_and_checks": ["DFT, in supercells of 120 to 224 sites, with the screened hybrid HSE06, r²SCAN with 1/ε∞ of exact exchange (DD-r²SCAN), the middle-range hybrid HISS and plain r²SCAN. Each has its own band edges and its own curves, along the line between the two charges' minima. A small v is a vacancy. These missed their lab check: 20 in HSE06, mostly in GaN, were too large by 0.17 eV on average (53% of their mean), as an offset and not a factor, though changes within a host were good to 28%."], "members": [{"member": "(+2/+1)", "note": "Its own record has further notes.", "HSE06": 0.15, "DD-r²SCAN": 0.15, "HISS": 0.16, "r²SCAN": 0.13}, {"member": "(+1/0)", "note": "Its own record has further notes.", "HSE06": 0.36, "DD-r²SCAN": 0.34, "HISS": 0.46, "r²SCAN": 0.28}], "agreement": {"margin": 0.03, "all methods": {"on_each_member's_sign": {"agree": 2, "disagree": 0}, "on_each_pair's_order": {"agree": 1, "disagree": 0}}, "DD-r²SCAN against HSE06": {"on_each_member's_sign": {"agree": 2, "disagree": 0}, "on_each_pair's_order": {"agree": 1, "disagree": 0}, "mean_difference": -0.01, "mean_absolute_difference_as_percent_of_the_mean_size": 3.9, "mean_absolute_difference_in_changes_between_members_as_percent_of_their_mean_size": 9.5}, "HISS against HSE06": {"on_each_member's_sign": {"agree": 2, "disagree": 0}, "on_each_pair's_order": {"agree": 1, "disagree": 0}, "mean_difference": 0.055, "mean_absolute_difference_as_percent_of_the_mean_size": 21.6, "mean_absolute_difference_in_changes_between_members_as_percent_of_their_mean_size": 42.9}, "r²SCAN against HSE06": {"on_each_member's_sign": {"agree": 2, "disagree": 0}, "on_each_pair's_order": {"agree": 1, "disagree": 0}, "mean_difference": -0.05, "mean_absolute_difference_as_percent_of_the_mean_size": 19.6, "mean_absolute_difference_in_changes_between_members_as_percent_of_their_mean_size": 28.6}}}, {"quantity": "the classical barrier to capturing a hole, in eV, where the level is in the gap and the curves give one under 2.5", "methods_and_checks": ["DFT, in supercells of 120 to 224 sites, with the screened hybrid HSE06, r²SCAN with 1/ε∞ of exact exchange (DD-r²SCAN), the middle-range hybrid HISS and plain r²SCAN. Each has its own band edges and its own curves, along the line between the two charges' minima. A small v is a vacancy. These missed their lab check: half of 16 in HSE06 were 0.12 to 2.3 eV where the measured activation energy is under 0.09, so a high one doesn't show that the real capture is slow."], "members": [{"member": "(+2/+1)", "note": "Its own record has further notes.", "HSE06": 0.0, "DD-r²SCAN": 0.01, "HISS": 0.02}, {"member": "(+1/0)", "note": "Its own record has further notes. HSE06's, DD-r²SCAN's and HISS's rest on an extended curve.", "HSE06": 0.0, "DD-r²SCAN": 0.0, "HISS": 0.03, "r²SCAN": 0.01}], "agreement": {"margin": 0.03, "all methods": {"on_each_member's_sign": {"agree": 0, "disagree": 0, "too_close_to_tell": 2}, "on_each_pair's_order": {"agree": 0, "disagree": 0, "too_close_to_tell": 1}}, "DD-r²SCAN against HSE06": {"on_each_member's_sign": {"agree": 0, "disagree": 0, "too_close_to_tell": 2}, "on_each_pair's_order": {"agree": 0, "disagree": 0, "too_close_to_tell": 1}, "mean_difference": 0.005, "mean_absolute_difference_as_percent_of_the_mean_size": null, "mean_absolute_difference_in_changes_between_members_as_percent_of_their_mean_size": null}, "HISS against HSE06": {"on_each_member's_sign": {"agree": 0, "disagree": 0, "too_close_to_tell": 2}, "on_each_pair's_order": {"agree": 0, "disagree": 0, "too_close_to_tell": 1}, "mean_difference": 0.025, "mean_absolute_difference_as_percent_of_the_mean_size": null, "mean_absolute_difference_in_changes_between_members_as_percent_of_their_mean_size": null}}}]}